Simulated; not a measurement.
{"formula": "C5H8N4O4", "space_group": "Cc", "property": "refractive index and optical absorption", "method": {"name": "r²SCAN+rVV10 by independent particles, moved to HSE06's gap, without excitons, local fields, phonons or spin–orbit coupling", "program": "dft", "known_error": "In our tests on three crystals of molecules or rare-gas atoms the refractive index was 6 to 9% too high, partly because their relaxed cells are denser than the measured ones."}, "notes": ["Local fields, which are strong in a molecule or a molecular ion, would lower the index most along its bonds, and can halve the birefringence, though they hardly changed a carbonate's.", "The onsets rest on HSE06's gap, which is too narrow in such crystals, and leave out excitons, which lower a real edge and so take back much of that error, or reverse it. In our two tests, that gap lay 0.3 and 0.4 eV above the measured edge of absorption.", "Coordinates of k are in the reciprocal axes of the conventional cell.", "The remaining notes are on the crystal's structure and ground state.", "In a crystal of molecules, the gap in r²SCAN+rVV10 was typically 35 to 45% narrower than by G₀W₀ in our tests."], "values": {"refractive_index_at_long_wavelengths": 1.65, "electronic_permittivity": 2.71, "refractive_index_at_589_nm": 1.67, "refractive_index_at_589_nm_by_polarisation": {"at 26° from c": 1.56, "along b": 1.64, "at 45° from a": 1.79}, "birefringence_at_long_wavelengths": 0.219, "birefringence_at_589_nm": 0.234, "abbe_number": 41, "onset_of_direct_absorption_at_1_per_μm_eV": 5.36, "onset_above_band_gap_eV": 0.44, "onset_of_direct_absorption_at_10_per_μm_eV": 5.81, "direct_absorption_at_589_nm_per_μm": 0, "efficiency_of_an_ideal_solar_cell_0.5_μm_thick_by_direct_absorption_percent": 0.0}, "structure": {"cell": {"a": 15.895, "b": 4.926, "c": 10.154, "beta": 109.42}, "sites": [["C", "4a", 0, 0.0168, 0], ["C", "4a", 0.1178, 0.3741, 0.8706], ["C", "4a", 0.2425, 0.4552, 0.0829], ["C", "4a", 0.2447, 0.0695, 0.9168], ["C", "4a", 0.2864, 0.2024, 0.0562], ["H", "4a", 0.126, 0.3197, 0.5138], ["H", "4a", 0.1319, 0.0791, 0.7387], ["H", "4a", 0.2841, 0.0544, 0.1362], ["H", "4a", 0.357, 0.2422, 0.0739], ["H", "4a", 0.3882, 0.4275, 0.8295], ["H", "4a", 0.3988, 0.2126, 0.4855], ["H", "4a", 0.4799, 0.2182, 0.8559], ["H", "4a", 0.4997, 0.1529, 0.6194], ["O", "4a", 0.0441, 0.4436, 0.7919], ["O", "4a", 0.0812, 0.0415, 0.5615], ["O", "4a", 0.2774, 0.3941, 0.6816], ["O", "4a", 0.2808, 0.116, 0.3757], ["N", "4a", 0.1591, 0.4894, 0.4925], ["N", "4a", 0.162, 0.1591, 0.838], ["N", "4a", 0.4494, 0.3667, 0.8925], ["N", "4a", 0.4615, 0.2737, 0.5422]], "relaxed_in": "r²SCAN+rVV10", "starting_structure": "a measured one from the Crystallography Open Database"}, "ground_state": {"method": "r²SCAN+rVV10", "program": "dft", "energy_above_hull_meV_per_atom": 61, "magnetic_order": "none"}, "notes_on_the_results": {"notes": ["Every transition is moved up by 1.11 eV, which makes the least direct gap 4.92 eV, as in HSE06. That is also its band gap.", "The transition across r²SCAN+rVV10's least direct gap, at the zone-boundary point k = (0.5, 0.5, 0), is forbidden or nearly so: its Kane energy 2|p|²/m is under 0.01 eV. The first transition at that point whose mean Kane energy is 1 eV or more lies 1.44 eV higher.", "Direct absorption that is under 1 per μm, but can still matter in a thick piece, begins at the least direct gap of 4.92 eV.", "The polarisations' onsets lie close together: their spread, from where one reaches 1 per μm to where all do, is 0.07 eV.", "Up to 12 eV, the mean ε₂, smoothed by 0.1 eV, has 5 peaks, of which the lowest in energy and the most prominent are 0.70 at 5.9 eV, 4.3 at 6.7 eV, 2.6 at 7.6 eV and 1.8 at 9.3 eV.", "The remaining notes are on the crystal's structure and ground state.", "Its volume ends 7% smaller than in the measured structure from which it began. The calculation leaves out thermal and zero-point expansion."]}, "run_times": {"this_property": ["HSE06 single point with band energies (42 atoms, 16 k-points, bands at 3 k-points): 21 s on 16 vCPUs (AMD EPYC).", "r²SCAN+rVV10 single point with independent-particle optics (42 atoms, 60 k-points, 168 bands, k·p interpolation between the k-points): 33 s on 16 vCPUs (AMD EPYC).", "r²SCAN+rVV10 single point with independent-particle optics (42 atoms, 60 k-points, 1 k-point for the optics, 62 empty bands): 31 s on 16 vCPUs (AMD EPYC).", "Together these used 23 vCPU-minutes."]}}